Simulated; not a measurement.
{"formula": "Fe2O3", "space_group": "R-3c", "property": "the elastic constants, and the bulk, shear and Young's moduli", "method": {"name": "small strains, starting from the crystal as relaxed in r²SCAN+rVV10", "program": "our DFT code", "run_in": "r²SCAN+rVV10", "as_run": ["Our DFT code strained the relaxed crystal, in r²SCAN+rVV10."], "in_general": "The cell is strained slightly along each independent direction, its atoms are relaxed, and the elastic constants are read from the stresses, in the ground state's own method and magnetic order. The moduli are Hill's means for a dense polycrystal at 0 K. They say how a perfect crystal gives at first, and nothing of when it yields or breaks. Our DFT code, VASP or ABINIT gives the forces and stresses, and our own scripts fit the constants to them. Outside our DFT code they also relax the atoms, and they correct VASP's stress for its cutoff."}, "notes": ["Our DFT code strained the relaxed crystal, in r²SCAN+rVV10."], "values": {"bulk_modulus_in_GPa": 215, "shear_modulus_in_GPa": 89, "Young's_modulus_in_GPa": 234}, "structure": {"cell": {"a": 4.998, "c": 13.711}, "sites": [["Fe", "12c", 0, 0, 0.1442], ["O", "18e", 0.3074, 0, 0.25]], "relaxed_in": "r²SCAN+rVV10", "starting_structure": "a measured one from the Crystallography Open Database"}, "notes_on_the_results": {"notes": ["Elastic constants in GPa (atoms relaxed under strains of about 1%, x along a and y in the plane of a and b): C₁₁ = 356, C₁₂ = 171, C₁₃ = 144, C₃₃ = 314, C₄₄ = 83.9, C₁₄ = 13.8.", "A polycrystal, by Hill's mean: bulk modulus 215 GPa, shear modulus 88.8 GPa, Young's modulus 234 GPa, Poisson's ratio 0.32."]}, "run_times": {"this_calculation": ["Our DFT code, r²SCAN+rVV10 relaxation in a fixed cell for the elastic constants, 5 runs (10 atoms, 6×6×6 k-mesh, spin-polarised): from 11 s (1 step) to 40 s (4 steps) on 16 vCPUs, summing to 2.0 min."]}}